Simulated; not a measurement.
{"material": "amorphous SiO₂/largely crystalline HfO₂ with an oxide layer of 75% Ga and 25% Nd", "family": "dipole layers between amorphous silica and largely crystalline hafnia", "design": {"dopant": "Ga", "codopant": "Nd", "share": 25}, "added_cations_1e14_per_cm2": {"Ga": 5.44, "Nd": 1.81}, "method": "Learned potentials made this structure. NEP89 quenched the two films, and PET-MAD relaxed them, and then, with every mass set to 25 u, melted the middle of the stack at 5000 K, held it at 3200 K for 4.5 ps, cooled it to 1400 K in 9 ps and then to 100 K, and relaxed it. r²SCAN in our DFT code at 500 eV (PAW, Γ point, dipole correction) then relaxed it for up to 12 steps, towards 0.12 eV/Å. Atoms tagged 0 stayed where the potentials put them, and those tagged 2 moved as one body. The undoped stacks' and crystalline oxides' values were calculated beforehand in our DFT code, with the same PAW files. A threshold shift is the vacuum step of a blank, which is the same stack with a layer of HfO₂, less this stack's. The learned potential is poor for open 4f shells, so it melted La in place of Nd, and only the DFT relaxation tells the two apart. There Nd is trivalent, with its 4f electrons held in the core, so their levels are left out of the gap.", "check_against_measurements": "This method missed its check: for six elements, differences between mean shifts were 0.32 V off, where 0.25 was allowed and predicting no change gives 0.44. That supports a large change's direction, and not its size. The other quantities are unchecked. No measured shift was compared for Ga. No measured shift was compared for Nd.", "limits": "There is no silicon channel, gate metal or fixed charge, and the layer was put at the interface by hand. The potentials have no explicit long-range electrostatics. PET-MAD's energies favour large dipoles more than r²SCAN's do, so it probably exaggerates differences between layers. The slab's free faces can set its gap. The melt's height is fixed by an assumed volume for each oxide, which the added thickness mostly repeats.", "note": "This is one small glass. Its step scatters from glass to glass by 0.6 to 1.2 V, depending on the layer, so only the mean of many is a prediction. A state's shares are as our DFT code divides it among the atoms, and another division would give other shares.", "caution": "Some of these results are doubtful; see the notes after them.", "zero_of_the_shifts": "The blank only adds HfO₂ to HfO₂, which should shift nothing, yet its vacuum step lies 0.26 ± 0.05 V from that of the stack with no layer, for an unknown cause. So the zero of these shifts is unsure by about that much, and those from the blank were mostly more negative than the measured ones. This layer's mean shift is negative from the blank and positive from the stack with no layer, so the calculation doesn't show which way it moves a threshold.", "threshold_shift_of_all_cells_V": {"mean": -0.177, "standard_error": 0.075, "cells": 128, "mean_from_the_stack_with_no_layer": 0.088}, "r2SCAN": {"vacuum_step_hafnia_less_silica_eV": -1.259, "slab_gap_eV": 4.47, "highest_filled_state_shares": {"O": 0.94, "Si": 0.0, "Hf": 0.04, "Nd": 0.01, "Ga": 0.01}, "lowest_empty_state_shares": {"O": 0.45, "Si": 0.01, "Hf": 0.51, "Nd": 0.01, "Ga": 0.02}, "threshold_shift_V": 0.29, "largest_force_left_eV_per_angstrom": 0.118, "dopants": {"Ga": {"effective_coordination_number": 4.06, "oxygen_bond_angstrom": 1.858, "share_of_its_oxygens_on_Si": 0.5, "share_of_its_oxygens_on_Hf": 0.5}, "Nd": {"effective_coordination_number": 5.34, "oxygen_bond_angstrom": 2.364, "share_of_its_oxygens_on_Si": 0.27, "share_of_its_oxygens_on_Hf": 0.64}}, "Si_O_Si_bridges": 41, "oxygens_on_one_Si": 14, "O_O_bonds": 0}, "structure_from_the_learned_potentials": {"cell_angstrom": [10.5, 10.5, 29.0], "elements": "O O O Si O O Si O O Si Si Si O O Si Si O Si O Si O Si Si Si O O Si O Si O O O Si Si O O Si O O Si O O Si O O O O O O O O O O Si O Si Si O O Si O O O O O O O O Si O O O O Hf Hf O O O O O O O O Hf Hf O O Hf O O O Hf O O O O Hf Hf O O O O Hf O Hf O O O Hf O Hf Hf O O O O O Hf Hf Hf O O O Hf Hf O O Hf O Hf O O O Hf O Hf O O O O Hf O Hf O O O O O O Nd Ga O O O Ga O O Ga Nd Ga Ga O O Ga", "tags": "01101111001111000100001000001101110101111011110100001100111001111000101021211221222121121211111111222211122221221211122112212211122222112112221111111111111111111111", "positions_angstrom": [[9.99, 1.163, 5.598], [7.192, 10.074, 13.366], [2.679, 5.449, 12.734], [6.334, 0.602, 7.388], [10.214, 8.04, 9.523], [9.103, 7.46, 11.859], [8.39, 2.487, 11.151], [0.832, 0.024, 9.542], [8.33, 4.993, 8.091], [7.31, 4.896, 9.355], [0.438, 1.605, 9.409], [3.684, 7.586, 9.549], [6.568, 7.677, 12.491], [9.756, 1.936, 10.451], [10.016, 8.405, 7.979], [2.273, 7.023, 7.208], [2.165, 5.665, 6.31], [7.628, 6.675, 11.822], [5.89, 4.426, 8.675], [10.462, 2.546, 6.388], [2.137, 4.033, 8.38], [7.879, 7.685, 6.165], [3.979, 5.39, 11.72], [8.198, 4.75, 6.474], [9.816, 9.944, 7.478], [5.176, 10.099, 6.836], [4.969, 8.501, 7.058], [7.59, 0.715, 6.37], [5.446, 2.108, 14.952], [7.25, 6.25, 10.288], [8.616, 7.689, 7.603], [2.466, 10.399, 14.4], [1.51, 4.289, 12.785], [9.677, 8.63, 10.898], [2.608, 6.528, 8.734], [7.948, 3.844, 10.405], [9.007, 10.452, 6.153], [2.286, 2.974, 13.561], [3.651, 4.187, 10.623], [7.118, 10.464, 10.342], [2.651, 7.842, 14.636], [3.49, 7.952, 6.614], [6.058, 9.218, 12.632], [0.558, 9.145, 11.66], [8.536, 9.725, 10.671], [9.719, 0.374, 14.448], [8.546, 9.016, 5.402], [0.22, 4.587, 13.681], [6.987, 0.029, 8.753], [0.841, 7.789, 7.258], [8.214, 6.169, 5.631], [1.482, 3.083, 6.027], [4.157, 6.758, 10.838], [3.59, 9.212, 14.573], [6.249, 7.796, 6.32], [5.566, 3.624, 7.276], [2.231, 3.735, 9.977], [7.858, 5.484, 12.897], [1.882, 2.17, 9.874], [2.477, 4.132, 6.795], [10.492, 2.224, 7.97], [7.167, 1.472, 10.844], [5.896, 9.722, 11.078], [2.766, 8.834, 10.035], [5.32, 5.148, 12.529], [5.664, 2.043, 7.588], [4.088, 3.887, 6.648], [4.992, 8.235, 8.647], [1.771, 9.893, 10.725], [6.736, 4.058, 6.227], [1.152, 4.156, 11.175], [9.41, 3.754, 6.044], [3.554, 0.407, 21.585], [8.781, 0.577, 19.382], [2.141, 5.664, 22.07], [5.614, 6.237, 15.576], [2.374, 2.218, 19.987], [8.762, 2.165, 23.549], [8.764, 9.161, 23.55], [4.822, 1.898, 19.318], [1.026, 0.414, 21.784], [6.277, 3.915, 21.785], [0.704, 9.165, 23.596], [6.842, 5.613, 17.243], [10.058, 0.413, 23.177], [0.538, 9.434, 16.363], [9.868, 1.126, 17.619], [2.142, 9.164, 22.07], [2.06, 0.4, 18.179], [8.763, 5.665, 23.552], [8.509, 2.493, 12.755], [8.823, 3.928, 19.365], [7.479, 2.261, 19.858], [8.784, 5.818, 17.853], [7.763, 5.654, 20.014], [9.907, 9.431, 19.337], [3.616, 7.419, 19.387], [6.281, 2.248, 17.954], [8.805, 7.408, 21.592], [3.512, 9.161, 23.543], [8.806, 0.409, 21.593], [0.704, 2.165, 23.597], [1.025, 9.06, 18.26], [7.679, 4.918, 15.353], [0.975, 2.272, 18.378], [6.278, 0.416, 21.784], [3.552, 3.911, 21.586], [1.024, 3.914, 21.782], [4.805, 7.414, 23.171], [10.03, 2.13, 19.848], [7.394, 9.165, 22.077], [2.14, 2.165, 22.069], [7.533, 9.162, 19.979], [5.952, 2.164, 23.598], [7.716, 3.594, 17.692], [5.406, 4.218, 18.27], [4.741, 9.293, 19.091], [4.805, 0.413, 23.17], [10.058, 3.913, 23.176], [3.022, 3.326, 15.814], [7.123, 0.374, 17.997], [1.027, 7.413, 21.783], [6.279, 7.415, 21.786], [3.802, 3.818, 19.432], [4.805, 3.913, 23.17], [5.952, 5.663, 23.598], [9.941, 6.784, 15.079], [3.879, 7.01, 16.206], [2.355, 9.065, 19.954], [7.392, 2.165, 22.076], [3.51, 2.162, 23.54], [3.512, 5.665, 23.541], [0.705, 5.663, 23.596], [10.058, 7.413, 23.176], [7.307, 7.719, 17.82], [8.742, 7.409, 19.333], [3.554, 7.409, 21.585], [2.744, 5.258, 15.868], [0.163, 7.219, 18.76], [8.803, 3.912, 21.593], [7.393, 5.664, 22.078], [5.952, 9.166, 23.598], [3.522, 0.384, 19.52], [2.842, 5.605, 19.858], [4.692, 1.35, 13.764], [4.891, 6.73, 18.027], [2.452, 7.573, 17.701], [0.129, 4.1, 18.46], [1.29, 2.226, 16.155], [0.518, 5.821, 16.999], [8.105, 1.079, 13.87], [2.702, 3.475, 17.816], [5.004, 3.694, 14.827], [6.999, 1.815, 15.185], [2.956, 1.241, 13.182], [2.542, 0.393, 11.672], [4.707, 1.939, 16.451], [6.432, 9.201, 18.431], [0.385, 8.628, 14.173], [9.136, 5.358, 14.237], [0.116, 0.759, 15.966], [4.42, 8.987, 15.944], [4.583, 9.152, 13.288], [6.17, 5.101, 14.152]]}, "structure_after_r2SCAN": {"cell_angstrom": [10.5, 10.5, 29.0], "elements": "O O O Si O O Si O O Si Si Si O O Si Si O Si O Si O Si Si Si O O Si O Si O O O Si Si O O Si O O Si O O Si O O O O O O O O O O Si O Si Si O O Si O O O O O O O O Si O O O O Hf Hf O O O O O O O O Hf Hf O O Hf O O O Hf O O O O Hf Hf O O O O Hf O Hf O O O Hf O Hf Hf O O O O O Hf Hf Hf O O O Hf Hf O O Hf O Hf O O O Hf O Hf O O O O Hf O Hf O O O O O O Nd Ga O O O Ga O O Ga Nd Ga Ga O O Ga", "tags": "01101111001111000100001000001101110101111011110100001100111001111000101021211221222121121211111111222211122221221211122112212211122222112112221111111111111111111111", "positions_angstrom": [[9.99, 1.163, 5.598], [7.155, 10.066, 13.345], [2.732, 5.442, 12.692], [6.334, 0.602, 7.388], [10.213, 8.043, 9.522], [9.125, 7.506, 11.863], [8.367, 2.486, 11.154], [0.826, 0.039, 9.519], [8.33, 4.993, 8.091], [7.31, 4.896, 9.355], [0.422, 1.618, 9.416], [3.69, 7.579, 9.533], [6.588, 7.65, 12.489], [9.732, 1.94, 10.448], [10.016, 8.405, 7.979], [2.273, 7.023, 7.208], [2.165, 5.665, 6.31], [7.661, 6.688, 11.787], [5.89, 4.426, 8.675], [10.462, 2.546, 6.388], [2.137, 4.033, 8.38], [7.879, 7.685, 6.165], [4.017, 5.37, 11.664], [8.198, 4.75, 6.474], [9.816, 9.944, 7.478], [5.176, 10.099, 6.836], [4.969, 8.501, 7.058], [7.59, 0.715, 6.37], [5.456, 2.083, 14.809], [7.285, 6.273, 10.253], [8.616, 7.689, 7.603], [2.465, 10.419, 14.279], [1.55, 4.295, 12.717], [9.696, 8.665, 10.888], [2.608, 6.528, 8.734], [7.931, 3.84, 10.402], [9.007, 10.452, 6.153], [2.331, 2.964, 13.426], [3.659, 4.166, 10.589], [7.128, 10.466, 10.336], [2.614, 7.845, 14.489], [3.49, 7.952, 6.614], [6.055, 9.188, 12.591], [0.585, 9.17, 11.641], [8.569, 9.769, 10.668], [9.742, 0.284, 14.29], [8.546, 9.016, 5.402], [0.265, 4.533, 13.63], [6.987, 0.029, 8.753], [0.841, 7.789, 7.258], [8.214, 6.169, 5.631], [1.482, 3.083, 6.027], [4.18, 6.756, 10.814], [3.555, 9.207, 14.456], [6.249, 7.796, 6.32], [5.566, 3.624, 7.276], [2.226, 3.752, 9.963], [7.926, 5.465, 12.804], [1.848, 2.195, 9.907], [2.477, 4.132, 6.795], [10.492, 2.224, 7.97], [7.143, 1.468, 10.86], [5.924, 9.671, 11.034], [2.744, 8.813, 9.98], [5.385, 5.099, 12.411], [5.664, 2.043, 7.588], [4.088, 3.887, 6.648], [4.992, 8.235, 8.647], [1.787, 9.895, 10.672], [6.736, 4.058, 6.227], [1.148, 4.251, 11.114], [9.41, 3.754, 6.044], [3.591, 0.364, 21.354], [8.808, 0.543, 19.146], [2.178, 5.62, 21.839], [5.648, 6.226, 15.405], [2.414, 2.173, 19.765], [8.799, 2.122, 23.319], [8.801, 9.118, 23.32], [4.86, 1.856, 19.069], [1.063, 0.371, 21.554], [6.314, 3.872, 21.554], [0.742, 9.121, 23.366], [6.874, 5.601, 17.092], [10.095, 0.37, 22.946], [0.577, 9.379, 16.182], [9.893, 1.079, 17.401], [2.18, 9.12, 21.839], [2.094, 0.357, 17.964], [8.8, 5.622, 23.321], [8.501, 2.495, 12.757], [8.862, 3.899, 19.138], [7.511, 2.222, 19.624], [8.851, 5.794, 17.672], [7.742, 5.615, 19.772], [9.922, 9.393, 19.109], [3.645, 7.376, 19.179], [6.329, 2.207, 17.704], [8.843, 7.365, 21.362], [3.549, 9.118, 23.312], [8.843, 0.366, 21.363], [0.741, 2.121, 23.367], [1.06, 9.024, 18.079], [7.715, 4.893, 15.236], [1.003, 2.231, 18.17], [6.315, 0.373, 21.554], [3.59, 3.868, 21.356], [1.062, 3.87, 21.551], [4.843, 7.37, 22.941], [10.064, 2.092, 19.632], [7.431, 9.122, 21.847], [2.178, 2.122, 21.838], [7.552, 9.109, 19.749], [5.989, 2.121, 23.367], [7.756, 3.571, 17.498], [5.428, 4.173, 18.024], [4.777, 9.249, 18.886], [4.842, 0.37, 22.939], [10.095, 3.87, 22.945], [3.039, 3.306, 15.634], [7.142, 0.329, 17.78], [1.064, 7.37, 21.553], [6.316, 7.372, 21.556], [3.844, 3.766, 19.208], [4.843, 3.87, 22.94], [5.99, 5.62, 23.368], [10.026, 6.723, 14.988], [3.904, 6.97, 16.02], [2.393, 9.031, 19.736], [7.43, 2.122, 21.846], [3.548, 2.119, 23.309], [3.55, 5.622, 23.311], [0.743, 5.619, 23.366], [10.095, 7.37, 22.945], [7.349, 7.684, 17.591], [8.78, 7.376, 19.119], [3.592, 7.366, 21.354], [2.751, 5.244, 15.711], [0.221, 7.188, 18.621], [8.84, 3.869, 21.363], [7.43, 5.621, 21.848], [5.989, 9.123, 23.367], [3.568, 0.348, 19.287], [2.886, 5.557, 19.636], [4.754, 1.362, 13.572], [4.93, 6.694, 17.838], [2.467, 7.513, 17.505], [0.153, 4.044, 18.194], [1.316, 2.19, 15.959], [0.61, 5.817, 16.876], [8.12, 1.039, 13.829], [2.718, 3.446, 17.62], [5.049, 3.677, 14.705], [6.998, 1.785, 15.146], [3.006, 1.235, 13.058], [2.629, 0.381, 11.556], [4.664, 1.881, 16.264], [6.457, 9.156, 18.194], [0.39, 8.574, 14.058], [9.185, 5.318, 14.157], [0.195, 0.702, 15.771], [4.395, 8.963, 15.816], [4.561, 9.126, 13.189], [6.223, 5.066, 14.029]]}, "notes_on_the_results": {"known_limit": "Where our DFT code holds a lanthanide's 4f shell in the core, it uses pslibrary's PAW files with an added f projector. That projector was set by agreement with VASP, so a repeat in VASP isn't wholly independent. "}, "run_times": ["melt and quench of 2 cells with the learned potential PET-MAD, 64 runs (164 atoms): 2,640 to 5,559 s each on 4 vCPUs (AMD EPYC, Intel Xeon).", "r²SCAN relaxation in our DFT code, 128 runs (164 atoms): 117 to 1,167 s each on 16 vCPUs (AMD EPYC, Intel Xeon).", "HSE06 single point in our DFT code, 4 runs (164 atoms): 481 to 775 s each on 16 vCPUs (AMD EPYC, Intel Xeon)."]}